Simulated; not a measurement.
{"material": "amorphous Hf₇₇Ti₁₂Si₁₁ oxide", "nominal_atomic_percent": {"Hf": 25.67, "O": 66.67, "Si": 3.67, "Ti": 4.0}, "how_its_cells_were_made": "The learned potential PET-MAD-S 1.6 cooled 6 melts of about 100 atoms (starting temperature 4100 to 4500 K) at 91 to 98 K/ps, with its pressure corrected to DFT's, to 45% of their starting temperature, and then to 300 K in a few ps. VASP, in r²SCAN+rVV10 without spin, then relaxed each glass's atoms and volume at 0 K. Springs kept the hot anions from pairing. So fast a quench leaves more disorder than a real glass has, and the composition may really crystallise or unmix.", "cell": "Number 2 of 6. One cell's values scatter about the glass's.", "atoms_in_the_cell": {"Hf": 26, "O": 68, "Si": 4, "Ti": 4}, "structure": {"method": "A learned potential's quench, last relaxed in r²SCAN+rVV10 by our DFT code.", "cubic_cell_side_angstrom": 10.697, "positions_angstrom": {"Hf": [[5.87, 5.88, 3.22], [3.77, 6.08, 0.33], [10.57, 2.52, 3.09], [1.41, 0.0, 4.12], [6.47, 9.09, 5.44], [3.26, 3.3, 9.2], [3.95, 8.67, 3.23], [8.77, 4.31, 8.2], [4.31, 8.98, 10.0], [4.2, 0.67, 7.6], [8.38, 1.72, 6.23], [4.71, 3.0, 1.54], [1.62, 5.59, 7.38], [9.38, 10.41, 1.64], [5.46, 3.68, 6.71], [6.85, 7.11, 8.32], [0.91, 1.81, 6.85], [7.63, 10.2, 9.29], [4.34, 6.55, 6.21], [1.08, 7.2, 4.57], [0.38, 4.69, 10.28], [2.06, 8.87, 6.99], [4.89, 1.14, 4.29], [9.51, 9.4, 6.34], [0.99, 7.66, 1.14], [2.86, 3.71, 4.98]], "O": [[3.23, 9.7, 8.44], [5.72, 1.34, 2.38], [5.09, 7.18, 9.71], [9.83, 2.74, 7.4], [10.09, 6.1, 4.8], [4.53, 4.32, 10.5], [7.63, 5.19, 4.47], [7.97, 10.43, 5.5], [3.34, 4.63, 2.05], [5.66, 9.85, 3.71], [8.5, 3.1, 2.4], [1.56, 1.32, 2.32], [9.09, 3.0, 4.63], [10.16, 0.48, 3.36], [1.23, 2.88, 9.9], [7.78, 9.64, 2.52], [3.61, 4.49, 7.24], [1.1, 6.28, 2.8], [5.59, 10.37, 9.15], [6.56, 2.95, 0.46], [2.27, 5.12, 9.26], [6.7, 2.45, 4.84], [2.26, 0.03, 6.15], [4.46, 6.88, 2.14], [4.09, 2.21, 5.91], [4.86, 9.47, 1.24], [8.08, 8.77, 7.76], [0.37, 9.1, 5.03], [3.05, 7.14, 7.63], [0.33, 9.8, 7.93], [0.69, 7.34, 6.72], [7.59, 0.54, 0.53], [3.37, 10.61, 3.67], [7.49, 8.2, 10.19], [7.22, 6.39, 1.83], [3.36, 2.03, 0.31], [1.37, 3.99, 3.65], [5.42, 7.44, 4.49], [4.78, 4.84, 4.96], [2.5, 1.68, 8.13], [10.09, 1.61, 1.02], [5.6, 8.1, 6.98], [10.13, 0.6, 6.11], [0.59, 8.1, 9.86], [7.72, 5.69, 9.54], [5.83, 5.62, 7.33], [10.18, 8.69, 1.77], [6.22, 3.96, 2.87], [1.33, 10.58, 10.43], [1.25, 1.91, 4.81], [8.38, 5.97, 6.96], [9.18, 3.61, 10.1], [1.4, 3.72, 6.52], [4.98, 2.43, 8.32], [10.56, 5.22, 8.39], [3.06, 8.23, 5.2], [3.84, 2.63, 3.44], [9.55, 10.1, 10.13], [0.54, 3.83, 1.52], [7.36, 3.31, 7.19], [2.41, 5.8, 5.33], [1.77, 5.74, 0.72], [2.88, 7.99, 0.28], [8.19, 7.84, 5.22], [5.35, 0.02, 6.09], [9.95, 6.25, 0.54], [1.93, 8.64, 2.88], [8.02, 0.82, 8.0]], "Si": [[7.63, 3.5, 3.83], [1.67, 4.83, 2.25], [0.29, 9.63, 9.57], [8.62, 6.25, 5.36]], "Ti": [[6.34, 10.41, 1.84], [8.23, 2.54, 0.6], [8.19, 6.7, 0.36], [1.44, 1.54, 0.53]]}}, "density": {"method": "The volume that VASP's r²SCAN+rVV10 gave after the learned potential's quench.", "known_error": "It was 4% from the measured density (root mean square) in 45 oxide glasses and dense films.", "g_per_cm3": 8.18}, "thermal_conductivity": {"method": "Calculated by the harmonic theory of Allen and Feldman, in r²SCAN+rVV10 without spin, by our plane-wave PAW DFT code. That relaxed the cell's atoms again at its volume, to 0.003 eV/Å, and found its force constants by perturbation theory, at 500 eV and Γ. They were interpolated to 4×4×4 wavevectors, with the long-ranged forces of the Born charges. A mode's diffusivity sums its couplings to the others by the heat flux, and we gave that sum's delta function a Gaussian's standard deviation of 1.2 meV, which is four spacings of the lower half of the modes. The modes have Bose–Einstein statistics, and the structure is frozen at every temperature. Anharmonicity, the long free paths of sound waves, any electrons' heat and a film's interfaces are left out.", "known_error": "It usually reads low, and it failed its check on films. For about 55 bulk oxide glasses at room temperature, it gave a median 0.8 of the measured value, and 0.65 to 1.1 for eight in ten. About a quarter of those were measured as diffusivities, which we multiplied by our own heat capacities. For 19 oxide and nitride films the median was 0.8 too, but that range was 0.5 to 1.6, and it predicted the changes between one laboratory's films no better than assuming none. In–Zn and In–Ga–Zn oxides read 0.45 to 0.75, and no oxide of Hf or Zr could be checked. Other temperatures are nearly unchecked, and the cold values can be much lower still, as Si₃N₄'s was at 100 K.", "at_300_k_w_per_m_k": 0.834, "along_x_y_and_z_at_300_k_w_per_m_k": [0.83, 0.896, 0.776], "by_temperature_w_per_m_k": {"100 K": 0.392, "150 K": 0.551, "200 K": 0.674, "250 K": 0.767, "300 K": 0.834, "400 K": 0.92, "500 K": 0.969, "600 K": 0.998}}, "dielectric_response": {"method": "Perturbation theory in r²SCAN+rVV10 by our DFT code, on a shifted 2×2×2 mesh, with the ions' part from the harmonic modes at Γ. One soft mode can dominate that part in a cell.", "known_error": "These weren't themselves checked against measurements. In 356 oxide cells both constants were a median 2% above those of a method in VASP, whose static constant erred by about 25% against measured oxides. That one was 1.6 to 1.8 times too high for five of nine films with much La or Zr, and only 0.4 to 0.6 of the four highest measured constants, those of Nb₂O₅, SrTa₂O₆, LaLuO₃ and a bismuth borate.", "electronic_dielectric_constant": 4.28, "static_dielectric_constant": 19.1, "mean_born_charges_e": {"Hf": 5.02, "O": -2.4, "Si": 3.72, "Ti": 4.49}}, "run_times": ["r²SCAN+rVV10 relaxation, perturbation theory with a field and Allen–Feldman sums in our DFT code (102 atoms): 1,506 s on 16 vCPUs (AMD EPYC)."]}